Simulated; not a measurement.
{"formula": "BaZn(SeO4)2", "space_group": "R-3", "property": "Seebeck coefficient against doping and temperature", "of": {"carriers": "electrons"}, "method": {"name": "Boltzmann equation at a constant relaxation time, on r²SCAN's bands with spin–orbit coupling", "program": "The DFT code and BoltzTraP2 26.3.1", "known_error": "In our only tests with gaps over 1 eV in r²SCAN, on three oxides and TiCoSb, whose gaps reach 2.2 eV, it fell short of all 14 measured coefficients, typically by a third."}, "notes": ["BoltzTraP2 interpolated the bands from 135 k-points that symmetry leaves distinct, and misses further points near the edges by about 2 meV.", "Each mass is that of one parabolic band with as many electrons and the same conductivity or Seebeck coefficient.", "The values without an axis are for grains of all orientations side by side.", "While one sign of carrier conducts, the coefficient depends on how the relaxation time changes with energy, and not on its length. The second set of values has scattering in proportion to the density of states, which in doped crystals missed measurements by more, nearly always falling short, and sometimes had the wrong sign.", "The highest power factor is sought among the dopings of 10¹⁷ to 10²¹ per cm³ that give the coefficient the carriers' own sign, and leave the Fermi level within 0.5 eV of the gap.", "Doping only moves the Fermi level in the static crystal's bands, which is crude at 10²¹ per cm³. Phonon drag and polarons are left out, and whether the crystal can be so doped or so heated isn't calculated.", "The remaining notes are on the crystal's structure and ground state.", "The gap in r²SCAN is typically 20 to 30% too narrow, by our tests."], "caution": "Some of these results are doubtful; see the notes after them.", "structure": {"cell": {"a": 5.031, "c": 22.607}, "sites": [["Ba", "3a", 0, 0, 0], ["Zn", "3b", 0, 0, 0.5], ["Se", "6c", 0, 0, 0.2415], ["O", "6c", 0, 0, 0.3146], ["O", "18f", 0.013, 0.3567, 0.8882]], "relaxed_in": "r²SCAN", "starting_structure": "a calculated one from the Alexandria database"}, "values": {"net_doping_per_cm3": [1e+18, 1e+19, 1e+20, 1e+21], "seebeck_coefficient_microvolt_per_K": {"300 K": [-405, -215, -70, null], "600 K": [-496, -301, -127, null], "900 K": [-551, -354, -170, null]}, "seebeck_coefficient_with_scattering_by_density_of_states_microvolt_per_K": {"300 K": [-354, -170, -43, null], "600 K": [-444, -251, -85, null], "900 K": [-496, -300, -120, null]}, "seebeck_coefficient_by_axis_microvolt_per_K": {"a": {"300 K": [-406, -215, -70, null], "600 K": [-497, -302, -128, null], "900 K": [-552, -355, -172, null]}, "c": {"300 K": [-405, -214, -69, null], "600 K": [-495, -299, -125, null], "900 K": [-547, -350, -165, null]}}, "conductivity_over_relaxation_time_1e18_per_ohm_m_s": {"300 K": [0.055, 0.54, 5.1, null], "600 K": [0.052, 0.52, 4.9, null], "900 K": [0.05, 0.49, 4.7, null]}, "conductivity_over_relaxation_time_by_axis_1e18_per_ohm_m_s": {"a": {"300 K": [0.059, 0.58, 5.5, null], "600 K": [0.056, 0.56, 5.3, null], "900 K": [0.054, 0.53, 5.1, null]}, "c": {"300 K": [0.046, 0.46, 4.3, null], "600 K": [0.044, 0.44, 4.1, null], "900 K": [0.041, 0.41, 3.9, null]}}, "fermi_level_above_the_conduction_band_bottom_eV": {"300 K": [-0.06, 0.01, 0.15, null], "600 K": [-0.17, -0.04, 0.13, null], "900 K": [-0.3, -0.12, 0.1, null]}, "conductivity_mass_in_electron_masses": {"300 K": [0.52, 0.52, 0.55, null], "600 K": [0.54, 0.54, 0.57, null], "900 K": [0.57, 0.57, 0.6, null]}, "seebeck_mass_in_electron_masses": {"300 K": [0.5, 0.51, 0.52, null], "600 K": [0.51, 0.51, 0.52, null], "900 K": [0.52, 0.52, 0.53, null]}, "highest_power_factor_over_relaxation_time_1e10_W_per_m_K2_s": {"300 K": 2.9, "600 K": 7.9, "900 K": 14}, "doping_at_that_power_factor_per_cm3": {"300 K": 3e+19, "600 K": 9e+19, "900 K": 2e+20}, "seebeck_coefficient_at_that_power_factor_microvolt_per_K": {"300 K": -132, "600 K": -137, "900 K": -141}, "gap_of_these_bands_eV": 4.02}, "ground_state": {"method": "r²SCAN", "program": "dft", "energy_above_hull_meV_per_atom": 23, "magnetic_order": "none"}, "notes_on_the_results": {"notes": ["The bands have a gap of 4.02 eV, against a gap of 4.03 eV without spin–orbit coupling.", "Within 0.3 eV of their bottom, the conduction bands have minima at Γ (one valley).", "A null Seebeck coefficient at one doping is where the Fermi level would lie over 0.5 eV beyond the gap, which wasn't calculated."]}, "run_times": {"this_property": ["r²SCAN+SOC single point with band energies, 3 runs (12 atoms, 64 k-points): from 9 s (bands at 19 k-points) to 16 s (bands at 110 k-points) on 16 vCPUs, summing to 38 s.", "BoltzTraP2, band interpolation and Boltzmann transport (12 atoms, 11 bands, 135 irreducible k-points): 8 s on 4 vCPUs (AMD EPYC).", "BoltzTraP2, band interpolation and search for valleys (12 atoms, 11 bands, 135 irreducible k-points): 4 s on 4 vCPUs (AMD EPYC).", "Together these used 11 vCPU-minutes."]}}